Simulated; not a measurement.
{"formula": "Zr2TiPd9", "space_group": "P4/mmm", "property": "Bader charges", "method": {"name": "r²SCAN, with Bader's analysis of the density", "program": "our DFT code", "known_error": "In our tests on over 100 crystals, our DFT code's and VASP's mean charges of an element differed by 0.01 e in the median, and by about 0.3 e at most, in perchlorates, where our DFT code's match a calculation with all the electrons."}, "notes": ["Sites are numbered by element in the order of the structure's list, and are given only where an element's atoms differ by 0.05 e or more.", "A Bader charge is not an oxidation state: in a salt it's usually smaller, and in an alloy it also counts how the atoms share the space.", "Our own script averages the atoms' charges, and gives any maximum of the density on a bond between two like atoms of a non-metal or metalloid to those atoms.", "Electrons between the atoms, as in an electride, count as an atom's unless the density has a maximum there."], "caution": "The crystal's structure or ground state is in some doubt; see the notes after the results.", "structure": {"cell": {"a": 3.967, "c": 11.882}, "sites": [["Zr", "2g", 0, 0, 0.3296], ["Ti", "1a", 0, 0, 0], ["Pd", "1c", 0.5, 0.5, 0], ["Pd", "2e", 0, 0.5, 0.5], ["Pd", "2h", 0.5, 0.5, 0.3311], ["Pd", "4i", 0, 0.5, 0.1616]], "relaxed_in": "r²SCAN", "starting_structure": "a calculated one from the Alexandria database"}, "values": {"mean_charges_e": {"Zr": 1.81, "Ti": 1.55, "Pd": -0.58}, "charges_of_unlike_sites_e": {"Pd1": -0.51, "Pd2": -0.59, "Pd3": -0.61, "Pd4": -0.57}, "mean_basin_volumes_Å3": {"Zr": 12.4, "Ti": 9.9, "Pd": 16.9}}, "ground_state": {"method": "r²SCAN", "program": "our DFT code", "energy_above_hull_meV_per_atom": 19, "magnetic_order": "ferromagnetic", "kind_of_order_is_decided_in_this_method": false}, "notes_on_the_results": {"notes": ["The remaining notes are on the crystal's structure and ground state.", "The magnetic order is undecided, since the lowest states are too close to rank with confidence. DFT often gives a metal weak moments that the real one lacks, so this one's may not be real."]}, "run_times": {"this_property": ["Our DFT code, r²SCAN single point with Bader charges (12 atoms, 648 k-points, spin-polarised): 39 s on 16 vCPUs (Intel Xeon)."]}}